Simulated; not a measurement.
{"subject": "a clean grain boundary", "material": "Zr (hcp)", "boundary": "Σ13 (31-40)[0001] symmetric tilt boundary", "method": "Plane-wave PAW DFT in our DFT code, at 0 K, without vibrations or spin–orbit coupling. The cell is a periodic bicrystal of 68 atoms, with two equivalent boundaries about 13 Å apart. r²SCAN relaxed its atoms (to 0.01 eV/Å, from a shaken start in place of the program's test for saddles) and its third vector, with the other two held at r²SCAN's bulk lattice. The boundary's energy is the bicrystal's excess over the perfect crystal, on the same k-points in the plane. The work of separation is the energy to part one boundary into two faces in the same repeat, so it has no plastic work and no larger reconstruction. The faces are as the cut leaves them, and may keep part of the boundary. r²SCAN relaxed the faces on a coarser mesh, and their energy is on the bicrystal's. The values in PBEsol and RPBE are single points on r²SCAN's structures, scaled evenly to each method's own bulk volume. The bicrystal's mesh has 56 k-points, a Gaussian smearing of 0.15 eV is extrapolated to none, and the smooth cutoff's middle is 450 eV in r²SCAN, 450 eV in PBEsol and 450 eV in RPBE. The search for lower electronic states was on for these energies.", "search": "Potentials only proposed the structures. 1,111 trials, many with annealing, varied the grains' slide and the boundary's number of atoms, in repeats of up to 2 coincidence cells. Most ran on the learned potential NEP89, and the learned potential PET-MAD ranked the best. The first two searches, which were independent, ended on the same energy. r²SCAN relaxed 6 candidates, and this is the lowest that ended soundly, or the simplest within 0.003 J/m² plus 0.7% of it. The cut is the weakest that the potential found among 52 flat and wavy ones, with the two weakest compared in r²SCAN.", "lab_check": "This sort missed its lab check, of clean boundaries in metals. The median of three of our higher-energy boundaries stood for a polycrystal. The energies were measured hot, and ours are at 0 K. Works of separation are unchecked.", "our_tests": "These are of samples from all our crystals. Of 62 boundaries searched again, about three times as long and from other seeds, 4 fell by 3 to 5% in energy and no other by over 1%. In 30, grains 1.7 times as thick changed the energy by 1.3% on average (at most 6.5%), and the excess volume by 0.03 Å (10% of its mean). Relaxing 13 again, with no symmetry and the program's own tolerances and test for saddles, left 12 within 0.5%, while one grain of the other transformed. On six, VASP's r²SCAN was within 3% of our DFT code's in the work of separation, and in the energy within 4%, or 0.003 J/m² for a twin of 0.02.", "doubts": ["In our r²SCAN single points the ω phase lies about 15 meV an atom below hcp, so an ω-like core would be favoured.", "Some of these results are doubtful; see the notes after them."], "geometry": {"relation": "The upper grain is the lower one turned by 180° about the boundary's normal.", "disorientation_deg": 27.8, "lower_grain's_directions": {"x": "[0001]", "y": "[5-720]"}, "r²SCAN_lattice_constants_A": [3.245, 3.245, 5.154], "in_series": ["symmetric tilt about [0001], at 32.2° (the tilt angle, which is 0° on (11-20))", "twins by 180° about the boundary's normal"]}, "boundary_energy_J_m2": {"r²SCAN": 0.5, "PBEsol": 0.459, "RPBE": 0.493}, "work_of_separation_J_m2": {"r²SCAN": 3.26, "PBEsol": 3.48, "RPBE": 2.82}, "agreement": "The methods agree on the sign of the boundary's energy, and span 8% of r²SCAN's value. The methods agree on the sign of the work of separation, and span 20% of r²SCAN's value.", "r²SCAN_plain_faces": {"about": "r²SCAN relaxed the perfect crystal's slab, 14 Å thick or more and in its smallest repeat, at the flat cut on this plane that the potential found weakest. Where the grains' planes differ, it's the mean of their two slabs. The work to those faces is the work of that cleaving less the boundary's energy.", "work_of_cleaving_the_perfect_crystal_J_m2": 3.62, "work_of_separation_to_those_faces_J_m2": 3.12}, "r²SCAN_form": {"about": "A bond joins atoms within 3.9 Å. An atom is disturbed if its nearest shells, of twelve or more atoms, lie, as a root mean square, over a tenth of the shortest bond from their places in either grain. A hole's radius is the distance from its middle to the nearest nucleus. Counts are for one boundary.", "excess_volume_A3_per_A2": 0.06, "repeat_in_coincidence_cells": 1, "repeat's_area_A2": 60.3, "the_boundary's_plane_is": "a glide plane", "disturbed_atoms_per_nm2": 29.8, "net_bonds_missing_per_nm2": 0.0, "bonds_cut_in_separation_per_nm2": 41.5, "shortest_distances_A": {"bicrystal": {"Zr–Zr": 2.86}, "bulk": {"Zr–Zr": 3.19}}, "roomiest_hole's_radius_A": {"bicrystal": 2.26, "bulk": 2.27}}, "r²SCAN_sites": {"about": "The 12 most disturbed of the boundary's unlike sites, and then the bulk's.", "columns": ["element", "height_over_the_boundary_A", "in_each_repeat", "bonds", "shortest_bond_A", "mean_bond_A", "voronoi_volume_A3"], "rows": [["Zr", 0.79, 2, 13, 2.86, 3.27, 23.0], ["Zr", 0.67, 2, 11, 2.98, 3.14, 22.3], ["Zr", 0.88, 2, 14, 3.02, 3.36, 25.3], ["Zr", 0.71, 2, 11, 2.91, 3.2, 23.5], ["Zr", 2.32, 2, 11, 2.99, 3.15, 22.7], ["Zr", 2.07, 2, 11, 2.86, 3.14, 22.5], ["Zr", 2.5, 2, 14, 3.04, 3.37, 25.5], ["Zr", 3.64, 2, 11, 2.86, 3.15, 22.7], ["Zr", 2.52, 2, 12, 3.08, 3.26, 24.2], ["Zr", 4.09, 2, 12, 3.16, 3.27, 24.6], ["Zr", 3.69, 2, 12, 3.1, 3.22, 23.3], ["Zr", 4.34, 2, 12, 3.06, 3.26, 24.3], ["Zr", "bulk", null, 12, 3.19, 3.22, 23.5]]}, "r²SCAN_other_forms": [{"repeat_in_coincidence_cells": 1, "boundary_energy_J_m2": 0.667, "excess_volume_A3_per_A2": 0.06}, {"repeat_in_coincidence_cells": 2, "boundary_energy_J_m2": 0.674, "excess_volume_A3_per_A2": -0.02}], "r²SCAN_structure": {"about": "The relaxed bicrystal, in Cartesian Å. One boundary lies at z = 13.31, and the other at about 0.", "cell": [[5.154, 0.0, 0.0], [0.0, 11.7, 0.0], [0.0, 0.0, 26.625]], "atoms": ["Zr 1.29 7.89 0.67", "Zr 3.87 9.38 0.71", "Zr 3.87 0.59 0.79", "Zr 1.29 4.88 0.88", "Zr 3.87 6.56 2.07", "Zr 1.29 1.80 2.32", "Zr 1.29 10.47 2.50", "Zr 3.87 3.51 2.52", "Zr 3.87 0.44 3.64", "Zr 1.29 7.19 3.69", "Zr 3.87 8.99 4.09", "Zr 1.29 4.10 4.34", "Zr 3.87 5.87 5.03", "Zr 1.29 0.88 5.30", "Zr 3.87 2.69 5.77", "Zr 1.29 9.46 5.89", "Zr 3.87 11.22 6.58", "Zr 1.29 6.33 6.73", "Zr 3.87 8.09 7.42", "Zr 1.29 3.16 7.54", "Zr 3.87 4.97 8.02", "Zr 1.29 11.68 8.29", "Zr 3.87 1.75 8.97", "Zr 1.29 8.56 9.22", "Zr 3.87 10.36 9.63", "Zr 1.29 5.41 9.67", "Zr 1.29 2.34 10.79", "Zr 3.87 7.08 10.81", "Zr 3.87 4.05 10.99", "Zr 1.29 10.99 11.25", "Zr 3.87 0.97 12.44", "Zr 1.29 5.26 12.52", "Zr 1.29 8.17 12.60", "Zr 3.87 9.66 12.65", "Zr 3.87 3.81 13.98", "Zr 1.29 2.32 14.02", "Zr 1.29 11.11 14.10", "Zr 3.87 6.82 14.19", "Zr 1.29 5.14 15.38", "Zr 3.87 9.90 15.63", "Zr 3.87 1.23 15.81", "Zr 1.29 8.19 15.83", "Zr 1.29 11.26 16.96", "Zr 3.87 4.51 17.00", "Zr 1.29 2.71 17.40", "Zr 3.87 7.60 17.65", "Zr 1.29 5.83 18.34", "Zr 3.87 10.82 18.61", "Zr 1.29 9.01 19.08", "Zr 3.87 2.24 19.20", "Zr 1.29 0.48 19.90", "Zr 3.87 5.37 20.04", "Zr 1.29 3.61 20.73", "Zr 3.87 8.54 20.85", "Zr 1.29 6.73 21.33", "Zr 3.87 0.02 21.60", "Zr 1.29 9.95 22.28", "Zr 3.87 3.14 22.54", "Zr 1.29 1.34 22.94", "Zr 3.87 6.29 22.98", "Zr 3.87 9.36 24.11", "Zr 1.29 4.62 24.12", "Zr 1.29 7.65 24.31", "Zr 3.87 0.71 24.56", "Zr 1.29 10.73 25.75", "Zr 3.87 6.44 25.83", "Zr 3.87 3.53 25.91", "Zr 1.29 2.04 25.96"]}, "notes_on_the_results": {"doubts": ["With all its atoms free, the cleaved cell's thin grains or its second boundary changed, and r²SCAN's work of separation was 2.62 J/m². So the half of it around that boundary was held, which can leave the work a few per cent high.", "On the final mesh the cleaved cell has a force of 0.3 eV/Å left, counting its held atoms.", "The grains are distorted even in their middles (an atom's neighbours lie up to 0.17 Å from their places), so the two boundaries interact. ", "Its other forms may differ from it only in their grains' thickness.", "53% of the cell's atoms fit neither grain, so this is a wide layer, perhaps of another phase, whose energy needn't be a sharp boundary's and may depend on the cell.", "In r²SCAN, PBEsol and RPBE the cleaved cell is spin-polarised."]}, "run_times": ["search for the boundary's low forms, on the learned potential NEP89 (in LAMMPS) and the learned potential PET-MAD, 2 runs: 327 to 476 s each on 16 vCPUs (AMD EPYC, Intel Xeon).", "r²SCAN relaxation of the bulk, in our DFT code (2 atoms): 30 s on 16 vCPUs (AMD EPYC).", "r²SCAN relaxation of one form of the boundary, with single points of it and of the perfect crystal, in our DFT code, 3 runs (64 to 68 atoms): 384 to 842 s each on 16 vCPUs (AMD EPYC 9755, Intel Xeon 6975P-C).", "r²SCAN relaxation of one form of the boundary, with single points of it and of the perfect crystal, in our DFT code (130 atoms): 1,044 s on 32 vCPUs (AMD EPYC 9755).", "r²SCAN relaxation of one form of the boundary, with single points of it and of the perfect crystal, in our DFT code, 2 runs (72 atoms): 26 to 28 s each on one H100.", "r²SCAN single points of the bicrystal and the perfect crystal, in our DFT code, 3 runs (68 to 130 atoms): 55 to 133 s each on one H100.", "search for the weakest cut, on the learned potential PET-MAD, 2 runs (68 atoms): 45 to 95 s each on 16 vCPUs (Intel Xeon).", "r²SCAN relaxation and single point of the cleaved cell, in our DFT code, 4 runs (36 to 68 atoms): 38 to 202 s each on one H100.", "PBEsol relaxation of the bulk, in our DFT code (2 atoms): 18 s on 16 vCPUs (AMD EPYC).", "PBEsol single points of the bicrystal and the perfect crystal, in our DFT code (68 atoms): 42 s on one H100.", "PBEsol single point of the cleaved cell, in our DFT code (68 atoms): 33 s on one H100.", "RPBE relaxation of the bulk, in our DFT code (2 atoms): 19 s on 16 vCPUs (AMD EPYC).", "RPBE single points of the bicrystal and the perfect crystal, in our DFT code (68 atoms): 28 s on one H100.", "RPBE single point of the cleaved cell, in our DFT code (68 atoms): 40 s on one H100.", "search for the perfect crystal's weakest flat cut, on the learned potential PET-MAD (36 atoms): 25 s on 8 vCPUs (AMD EPYC)."]}